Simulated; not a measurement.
{"material": "amorphous Hf₅₅Nb₄₅ oxide", "nominal_atomic_percent": {"Hf": 17.05, "Nb": 13.95, "O": 68.99}, "how_its_cells_were_made": "The learned potential PET-MAD-S 1.6 cooled 6 melts of about 100 atoms (starting temperature 4300 to 4400 K) at 94 to 98 K/ps, with its pressure corrected to DFT's, to 45% of their starting temperature, and then to 300 K in a few ps. VASP, in r²SCAN+rVV10 without spin, then relaxed each glass's atoms and volume at 0 K. Springs kept the hot anions from pairing. So fast a quench leaves more disorder than a real glass has, and the composition may really crystallise or unmix.", "cell": "Number 6 of 6. One cell's values scatter about the glass's.", "atoms_in_the_cell": {"Hf": 17, "Nb": 14, "O": 69}, "structure": {"method": "A learned potential's quench, last relaxed in r²SCAN+rVV10 by our DFT code.", "cubic_cell_side_angstrom": 11.056, "positions_angstrom": {"Hf": [[6.69, 5.03, 6.96], [5.52, 2.61, 0.59], [1.69, 5.36, 4.27], [8.09, 9.33, 4.23], [9.23, 4.07, 4.26], [0.9, 9.87, 0.35], [4.59, 10.63, 0.24], [9.62, 6.9, 10.52], [3.62, 7.74, 1.53], [2.08, 3.05, 7.48], [1.86, 1.89, 10.62], [7.86, 1.42, 6.38], [4.64, 2.79, 4.71], [3.99, 4.85, 9.86], [5.99, 9.6, 7.0], [3.04, 4.06, 1.87], [10.74, 0.88, 5.51]], "Nb": [[0.67, 8.95, 3.7], [8.38, 9.81, 0.45], [4.16, 10.09, 3.93], [3.59, 5.9, 6.9], [7.37, 6.59, 2.17], [6.78, 1.15, 3.1], [10.11, 1.27, 9.18], [1.8, 7.11, 9.25], [5.31, 6.59, 4.43], [6.02, 7.86, 10.27], [5.22, 2.16, 8.3], [0.02, 4.43, 0.94], [9.97, 1.52, 2.1], [8.03, 4.14, 10.15]], "O": [[2.39, 5.15, 8.54], [5.22, 4.62, 5.34], [0.51, 0.3, 9.95], [3.07, 3.64, 3.84], [10.92, 1.69, 3.65], [0.26, 10.1, 5.2], [1.81, 3.99, 0.1], [3.29, 2.66, 9.18], [6.95, 7.57, 4.11], [5.62, 2.8, 2.8], [1.13, 4.47, 2.5], [8.66, 5.7, 3.04], [5.92, 5.57, 2.99], [5.8, 3.5, 9.73], [8.98, 0.17, 10.34], [5.53, 6.76, 6.49], [9.32, 2.58, 5.75], [5.87, 0.78, 1.41], [1.03, 7.3, 4.33], [9.86, 3.63, 2.13], [11.02, 6.75, 9.11], [3.38, 6.45, 5.11], [4.0, 2.22, 6.75], [10.94, 4.75, 4.78], [6.22, 0.52, 7.51], [4.63, 4.49, 0.69], [1.57, 8.81, 9.81], [8.68, 0.15, 4.96], [2.6, 0.01, 0.06], [0.64, 2.55, 8.91], [7.47, 3.12, 0.57], [10.81, 6.29, 0.97], [6.51, 1.81, 4.97], [6.73, 2.96, 7.34], [7.97, 4.96, 5.54], [2.84, 6.49, 10.74], [5.64, 8.83, 8.7], [7.87, 5.89, 0.36], [9.69, 0.64, 7.47], [7.99, 8.42, 1.88], [2.24, 4.6, 6.17], [3.06, 6.02, 2.46], [4.67, 4.54, 7.82], [8.41, 0.12, 1.95], [11.0, 10.97, 1.75], [3.43, 2.21, 0.96], [7.65, 9.12, 6.17], [7.71, 5.32, 8.68], [2.36, 10.01, 3.93], [5.29, 6.31, 9.54], [11.0, 2.25, 0.5], [6.42, 10.36, 3.65], [6.56, 9.83, 0.01], [8.34, 2.24, 3.16], [7.99, 8.13, 10.11], [9.84, 4.67, 10.39], [1.21, 1.77, 6.34], [10.12, 8.84, 0.09], [9.89, 8.84, 3.47], [4.56, 9.5, 5.7], [4.17, 9.79, 1.98], [5.63, 7.29, 1.06], [4.43, 7.98, 3.47], [5.18, 1.1, 9.94], [8.76, 2.63, 9.21], [4.21, 8.74, 10.73], [2.86, 7.47, 7.67], [1.64, 8.63, 1.8], [4.31, 0.88, 3.98]]}}, "density": {"method": "The volume that VASP's r²SCAN+rVV10 gave after the learned potential's quench.", "known_error": "It was 4% from the measured density (root mean square) in 45 oxide glasses and dense films.", "g_per_cm3": 6.68}, "thermal_conductivity": {"method": "Calculated by the harmonic theory of Allen and Feldman, in r²SCAN+rVV10 without spin, by our plane-wave PAW DFT code. That relaxed the cell's atoms again at its volume, to 0.003 eV/Å, and found its force constants by perturbation theory, at 500 eV and Γ. They were interpolated to 4×4×4 wavevectors, with the long-ranged forces of the Born charges. A mode's diffusivity sums its couplings to the others by the heat flux, and we gave that sum's delta function a Gaussian's standard deviation of 1.1 meV, which is four spacings of the lower half of the modes. The modes have Bose–Einstein statistics, and the structure is frozen at every temperature. Anharmonicity, the long free paths of sound waves, any electrons' heat and a film's interfaces are left out.", "known_error": "It usually reads low, and it failed its check on films. For about 55 bulk oxide glasses at room temperature, it gave a median 0.8 of the measured value, and 0.65 to 1.1 for eight in ten. About a quarter of those were measured as diffusivities, which we multiplied by our own heat capacities. For 19 oxide and nitride films the median was 0.8 too, but that range was 0.5 to 1.6, and it predicted the changes between one laboratory's films no better than assuming none. In–Zn and In–Ga–Zn oxides read 0.45 to 0.75, and no oxide of Hf or Zr could be checked. Other temperatures are nearly unchecked, and the cold values can be much lower still, as Si₃N₄'s was at 100 K.", "at_300_k_w_per_m_k": 0.753, "along_x_y_and_z_at_300_k_w_per_m_k": [0.771, 0.739, 0.749], "by_temperature_w_per_m_k": {"100 K": 0.37, "150 K": 0.513, "200 K": 0.619, "250 K": 0.696, "300 K": 0.753, "400 K": 0.826, "500 K": 0.867, "600 K": 0.892}}, "dielectric_response": {"method": "Perturbation theory in r²SCAN+rVV10 by our DFT code, on a shifted 2×2×2 mesh, with the ions' part from the harmonic modes at Γ. One soft mode can dominate that part in a cell.", "known_error": "These weren't themselves checked against measurements. In 356 oxide cells both constants were a median 2% above those of a method in VASP, whose static constant erred by about 25% against measured oxides. That one was 1.6 to 1.8 times too high for five of nine films with much La or Zr, and only 0.4 to 0.6 of the four highest measured constants, those of Nb₂O₅, SrTa₂O₆, LaLuO₃ and a bismuth borate.", "electronic_dielectric_constant": 4.49, "static_dielectric_constant": 23.8, "mean_born_charges_e": {"Hf": 5.32, "Nb": 6.06, "O": -2.54}}, "run_times": ["r²SCAN+rVV10 relaxation, perturbation theory with a field and Allen–Feldman sums in our DFT code (100 atoms): 727 s on 16 vCPUs (AMD EPYC)."]}